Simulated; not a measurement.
{"material": "amorphous Hf₅₉Y₃₁Ta₁₀ oxide", "nominal_atomic_percent": {"Hf": 20.38, "O": 65.46, "Ta": 3.45, "Y": 10.71}, "how_its_cells_were_made": "The learned potential PET-MAD-S 1.6 cooled 6 melts of about 99 atoms (starting temperature 4400 to 4500 K) at 96 to 290 K/ps, with its pressure corrected to DFT's, to 45% of their starting temperature, and then to 300 K in a few ps. VASP, in r²SCAN+rVV10 without spin, then relaxed each glass's atoms and volume at 0 K. Springs kept the hot anions from pairing. So fast a quench leaves more disorder than a real glass has, and the composition may really crystallise or unmix.", "cell": "Number 2 of 6. One cell's values scatter about the glass's.", "atoms_in_the_cell": {"Hf": 20, "O": 65, "Ta": 4, "Y": 10}, "structure": {"method": "A learned potential's quench, last relaxed in r²SCAN+rVV10 by our DFT code.", "cubic_cell_side_angstrom": 10.912, "positions_angstrom": {"Hf": [[4.76, 9.9, 9.01], [7.97, 10.58, 6.57], [9.5, 9.75, 3.89], [1.77, 3.52, 10.11], [3.88, 10.22, 2.94], [5.61, 1.0, 4.97], [2.1, 0.06, 10.75], [4.94, 2.05, 10.8], [0.55, 5.43, 7.67], [5.18, 6.36, 7.64], [3.63, 9.46, 6.05], [6.94, 2.45, 2.0], [0.11, 6.73, 4.46], [0.8, 6.12, 1.28], [2.34, 7.32, 9.8], [8.68, 5.51, 6.62], [6.28, 3.01, 7.48], [7.58, 8.08, 9.3], [2.85, 4.36, 5.66], [10.25, 9.29, 10.53]], "O": [[3.67, 0.34, 4.8], [0.49, 10.31, 0.99], [9.47, 5.59, 8.51], [5.04, 5.68, 1.3], [5.67, 1.67, 8.95], [4.63, 2.71, 6.03], [9.15, 10.88, 2.2], [4.4, 5.6, 6.09], [3.82, 3.67, 10.36], [3.6, 4.42, 3.74], [1.59, 6.4, 3.12], [0.2, 8.71, 4.57], [4.69, 8.81, 1.87], [0.3, 1.78, 2.96], [7.85, 8.85, 3.21], [6.98, 1.4, 6.43], [5.92, 8.81, 10.24], [1.25, 5.41, 9.71], [10.12, 4.18, 6.38], [7.99, 2.89, 8.58], [5.58, 4.58, 8.5], [10.09, 6.97, 2.59], [2.62, 6.85, 0.81], [4.3, 0.04, 7.33], [1.07, 1.84, 0.38], [10.28, 4.34, 3.61], [7.04, 4.42, 6.16], [0.42, 7.68, 10.79], [1.88, 10.04, 6.58], [1.46, 5.72, 5.69], [0.43, 1.52, 6.92], [9.44, 8.64, 8.72], [6.17, 9.96, 5.53], [5.69, 0.12, 3.05], [4.12, 0.28, 10.49], [6.69, 0.9, 0.57], [2.03, 1.53, 9.07], [9.73, 5.2, 0.93], [9.29, 0.42, 7.89], [4.18, 6.4, 9.48], [8.8, 8.98, 5.75], [5.69, 6.59, 3.89], [3.45, 8.64, 4.23], [7.08, 7.05, 7.32], [2.92, 9.23, 9.77], [1.59, 4.2, 1.16], [4.45, 8.31, 7.55], [2.81, 0.52, 1.81], [6.7, 2.39, 3.96], [9.68, 0.69, 10.39], [10.29, 6.84, 6.44], [8.62, 6.2, 4.56], [6.97, 9.96, 8.32], [1.4, 7.31, 7.98], [8.37, 8.85, 0.13], [8.93, 2.56, 1.25], [10.72, 3.1, 9.32], [2.11, 3.95, 7.59], [9.26, 0.48, 5.0], [7.33, 4.45, 2.56], [7.04, 6.18, 10.1], [4.88, 2.57, 1.86], [6.53, 3.58, 0.05], [1.89, 2.69, 4.93], [0.61, 10.35, 9.21]], "Ta": [[5.41, 5.19, 10.55], [9.02, 5.3, 2.73], [10.31, 1.23, 1.4], [10.87, 1.27, 8.71]], "Y": [[5.76, 4.51, 4.3], [7.69, 0.91, 9.49], [2.45, 2.74, 2.65], [3.8, 6.86, 2.74], [8.74, 4.3, 10.08], [6.95, 7.91, 4.88], [2.64, 1.43, 6.8], [6.71, 9.62, 1.46], [0.07, 8.87, 7.08], [10.54, 2.45, 5.04]]}}, "density": {"method": "The volume that VASP's r²SCAN+rVV10 gave after the learned potential's quench.", "known_error": "It was 4% from the measured density (root mean square) in 45 oxide glasses and dense films.", "g_per_cm3": 7.95}, "thermal_conductivity": {"method": "Calculated by the harmonic theory of Allen and Feldman, in r²SCAN+rVV10 without spin, by our plane-wave PAW DFT code. That relaxed the cell's atoms again at its volume, to 0.003 eV/Å, and found its force constants by perturbation theory, at 500 eV and Γ. They were interpolated to 4×4×4 wavevectors, with the long-ranged forces of the Born charges. A mode's diffusivity sums its couplings to the others by the heat flux, and we gave that sum's delta function a Gaussian's standard deviation of 1.1 meV, which is four spacings of the lower half of the modes. The modes have Bose–Einstein statistics, and the structure is frozen at every temperature. Anharmonicity, the long free paths of sound waves, any electrons' heat and a film's interfaces are left out.", "known_error": "It usually reads low, and it failed its check on films. For about 55 bulk oxide glasses at room temperature, it gave a median 0.8 of the measured value, and 0.65 to 1.1 for eight in ten. About a quarter of those were measured as diffusivities, which we multiplied by our own heat capacities. For 19 oxide and nitride films the median was 0.8 too, but that range was 0.5 to 1.6, and it predicted the changes between one laboratory's films no better than assuming none. In–Zn and In–Ga–Zn oxides read 0.45 to 0.75, and no oxide of Hf or Zr could be checked. Other temperatures are nearly unchecked, and the cold values can be much lower still, as Si₃N₄'s was at 100 K.", "at_300_k_w_per_m_k": 0.774, "along_x_y_and_z_at_300_k_w_per_m_k": [0.8, 0.719, 0.803], "by_temperature_w_per_m_k": {"100 K": 0.394, "150 K": 0.537, "200 K": 0.643, "250 K": 0.72, "300 K": 0.774, "400 K": 0.842, "500 K": 0.879, "600 K": 0.902}}, "dielectric_response": {"method": "Perturbation theory in r²SCAN+rVV10 by our DFT code, on a shifted 2×2×2 mesh, with the ions' part from the harmonic modes at Γ. One soft mode can dominate that part in a cell.", "known_error": "These weren't themselves checked against measurements. In 356 oxide cells both constants were a median 2% above those of a method in VASP, whose static constant erred by about 25% against measured oxides. That one was 1.6 to 1.8 times too high for five of nine films with much La or Zr, and only 0.4 to 0.6 of the four highest measured constants, those of Nb₂O₅, SrTa₂O₆, LaLuO₃ and a bismuth borate.", "electronic_dielectric_constant": 4.16, "static_dielectric_constant": 18.5, "mean_born_charges_e": {"Hf": 4.81, "O": -2.44, "Ta": 5.53, "Y": 4.01}}, "notes_on_the_results": {"remarks": ["1 of the 6 melts showed Bragg peaks at first, and ended amorphous only when cooled again, faster."]}, "run_times": ["r²SCAN+rVV10 relaxation, perturbation theory with a field and Allen–Feldman sums in our DFT code (99 atoms): 675 s on 16 vCPUs (AMD EPYC)."]}